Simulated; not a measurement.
{"formula": "YAgF4", "space_group": "Cmmm", "property": "band gap", "method": {"name": "HSE06, without phonons or spin–orbit coupling, but for the values that name the coupling", "program": "dft"}, "notes": ["Coordinates of k are in the reciprocal axes of the conventional cell."], "caution": "The crystal's structure or ground state is in some doubt; see the notes after the results.", "structure": {"cell": {"a": 7.475, "b": 7.699, "c": 3.585}, "sites": [["Ag", "2a", 0, 0, 0], ["Y", "2c", 0.5, 0, 0.5], ["F", "4h", 0.2151, 0, 0.5], ["F", "4i", 0, 0.329, 0]], "relaxed_in": "r²SCAN", "starting_structure": "a calculated one from the Alexandria database"}, "values": {"band_gap_eV": 4.3, "gap_type": "indirect", "valence_top_at": "zone-boundary point k = (0.5, 0.5, 0)", "conduction_bottom_at": "Γ", "least_direct_gap_eV": 4.38, "least_direct_gap_at": "Γ", "band_gap_with_spin_orbit_eV": 4.25}, "ground_state": {"method": "r²SCAN", "program": "dft", "energy_above_hull_meV_per_atom": 161, "band_gap_eV": 2.77, "magnetic_order": "none"}, "notes_on_the_results": {"notes": ["The gap with spin–orbit coupling is HSE06's, less the 0.05 eV that the coupling takes from the gap in r²SCAN on this structure.", "The remaining notes are on the crystal's structure and ground state.", "The crystal lies 161 meV per atom above another structure of this formula, one built by analogy with a form of KGdF₄, in space group Pnma."], "on_the_method": {"known_error": "In our tests on ten ionic halides to which it gave 4 to 6 eV, HSE06 was 1.1 to 2.6 eV narrower than the measured band gap."}}, "run_times": {"this_property": ["HSE06 single point with band energies (6 atoms, 105 k-points, bands at 5 k-points): 9 s on 16 vCPUs (Intel Xeon).", "r²SCAN+SOC single point with band energies (6 atoms, 90 k-points, with a search for the band edges over many further k-points): 3 s on 16 vCPUs (AMD EPYC).", "Together these used 3.2 vCPU-minutes.", "Of these, the runs added for a study of the band edges with spin–orbit coupling (methods run: r²SCAN+SOC) used 48 vCPU-seconds.", "A calculation may also rest on runs that weren't added for it."]}}